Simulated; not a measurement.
{"conductor": "NiSi2 (fluorite)", "grain_boundary": "asymmetric 44.4° boundary (1 -11 5)/(-1 -1 1) (Σ21)", "series": ["Asymmetric high-angle grain boundaries in NiSi2 (fluorite)", "The asymmetric 44.4° boundary (1 -11 5)/(-1 -1 1) (Σ21) in cubic conductors"], "method_of_the_energies": "Plane-wave PAW DFT in our DFT code, at 0 K, without vibrations or spin–orbit coupling. The periodic cell has 213 atoms, and two boundaries about 16 Å apart, which an inversion makes alike. r²SCAN relaxed its atoms (to 0.015 eV/Å, on a coarser mesh, and without the program's test for saddles) and its third vector. The energies are single points on a mesh of 24 k-points in the whole zone, in a single layer along the normal, with a Gaussian smearing of 0.15 eV extrapolated to none, and with the search for lower electronic states on. Those in PBEsol and RPBE are on r²SCAN's structures, scaled evenly to each method's own bulk volume. The plane waves fade out smoothly around 480 eV in r²SCAN, 450 eV in PBEsol and 450 eV in RPBE. The boundary's energy is the excess over the perfect crystal, on the same k-points in the plane, so that much of their error cancels.", "method_of_the_resistance": "Landauer transmission at zero bias between two semi-infinite perfect crystals, from plane-wave PAW DFT in our DFT code, in r²SCAN, PBEsol and LAK (the meta-GGA of Lebeda, Aschebrock and Kümmel), all on one structure. The junction's potential comes from a slab of 309 atoms, with about 15 Å or more of each crystal, k-points that span 38 Å or more, a Gaussian smearing of 0.1 eV and no search for lower electronic states. Each crystal's potential comes from a bulk run of its own. The plane waves fade out smoothly around 480 eV in r²SCAN, 360 eV in PBEsol and 570 eV in LAK. The conductance per area, G, is averaged over the electrons' energies at 300 K, with the atoms at rest, and is summed over 66 inequivalent k-points in r²SCAN, on a fixed mesh of 16×8. With G₁ and G₂ the perfect crystals' ballistic conductances, the specific resistance is 1/G − (1/G₁ + 1/G₂)/2, a formula that takes the arriving electrons' directions to be randomised. 1 fΩ m² is 10⁻¹⁵ Ω m². The junction is one boundary of the periodic cell, cut midway to the next on each side, and not relaxed again. The program's second, refined self-consistent run was left out.", "structure_found_by": "Learned potentials only proposed the structures. 4 independent searches, and one more from their best, made 10,650 trials on the learned PET-MAD-XS, many with annealing, that varied the grains' slide and the boundary's number of atoms, and exchanged unlike atoms, at the crystal's own composition. The learned PET-MAD ranked the best, and another learned potential annealed the lowest again. r²SCAN relaxed 19 candidates, and this is the lowest that ended soundly, as the relaxation's mesh ranked them. No larger repeat was tried, and the search kept the boundary to a layer about 10 Å thick.", "tests": "These tests began from our usual meshes, which have a single layer of k-points along the normal. We tested one randomly drawn high-angle boundary in each of nine conductors, in r²SCAN. Grains about 1.7 times as thick changed the energy by at most 3%. Outside MoSi2, they changed the resistance by 4% in Cu and by under 2% in the rest. In six, 18 Å of each crystal in place of 11, and a finer sum over k-points, each changed the resistance by under 1%. MoSi2's changed by 7% with a longer slab and by 2% with a finer sum. Searches twice as long, from other seeds, changed the energy by at most 1.9% for eight boundaries in elemental metals and eight in compounds, but two of their resistances by 5 and 9%. For one boundary each in CoAl, RhAl, IrAl, NiSi and NiSi2, 22 Å of each crystal in place of 15 changed the resistance by at most 0.4%, though a crystal's potential had strayed by up to 0.5 eV. On 15 ordered grain boundaries in 11 conductors, 25 Å of each crystal in the slab changed the resistance by at most 0.5%. As a second code, SIESTA with TBtrans repeated 21 of our smaller general boundaries and faults in PBEsol, on the same structures and by the same formula. Of those, 9 had guests, and all were drawn at random. Our DFT code's whole resistance differed from SIESTA's by a median 0.9%, and by at most 19%.", "lab_check": "We found no usable measurement of the resistance of a boundary or fault in such a compound. On elemental metals' clean boundaries this method missed its lab check, as in earlier studies, since real polycrystals resisted up to several times as much. These energies haven't been compared with measurements.", "geometry": {"chosen": "At random, from the boundaries with unlike planes on the two sides that fit a small periodic cell, are turned by over 15° and lie over 10° from a symmetric one, leaving out those near Σ3 to Σ11. It stands for a general boundary, but isn't a draw from a real film's.", "lower grain": {"plane": "(1 -11 5)", "along_x": "[-1 -1 -2]"}, "upper grain": {"plane": "(-1 -1 1)", "along_x": "[-1 -1 -2]"}, "disorientation_deg": 44.4, "that_smallest_equivalent_rotation's_axis_from_the_boundary's_normal_deg": 90, "sigma": 21, "largest_strain_of_either_grain_in_the_plane_percent": 0.0, "r²SCAN_lattice_constants_A": [5.386, 5.386, 5.386]}, "doubts": ["Some of these results are doubtful; see the notes after them."], "energy_J_m2": {"r²SCAN": 1.02, "PBEsol": 1.05, "RPBE": 0.88}, "second_code": {"about": "The energy in J/m², from r²SCAN single points without spin in both programs, on the same structures and the same coarser k-points. VASP's cutoff is 600 eV.", "our DFT code": 1.019, "VASP": 1.02, "difference_percent": 0.1}, "resistance": {"r²SCAN": {"specific_resistance_fOhm_m2": 4.18, "conductance_per_fOhm_m2": 0.1669, "perfect_crystal's_ballistic_conductance_per_fOhm_m2": {"lower grain": 0.538, "upper grain": 0.568}, "percent_of_channels_reflected": {"lower grain": 69.0, "upper grain": 70.6}, "percent_that_must_reflect_for_want_of_a_channel_at_the_same_wavevector_of_this_cell": {"lower grain": 6.0, "upper grain": 11.0}, "change_in_the_resistance_on_every_other_k_point_percent": 1.0}, "PBEsol": {"specific_resistance_fOhm_m2": 3.42, "conductance_per_fOhm_m2": 0.1953, "perfect_crystal's_ballistic_conductance_per_fOhm_m2": {"lower grain": 0.568, "upper grain": 0.612}, "percent_of_channels_reflected": {"lower grain": 65.6, "upper grain": 68.1}, "percent_that_must_reflect_for_want_of_a_channel_at_the_same_wavevector_of_this_cell": {"lower grain": 5.0, "upper grain": 12.0}, "change_in_the_resistance_on_every_other_k_point_percent": -1.5}, "LAK": {"specific_resistance_fOhm_m2": 4.74, "conductance_per_fOhm_m2": 0.1511, "perfect_crystal's_ballistic_conductance_per_fOhm_m2": {"lower grain": 0.516, "upper grain": 0.55}, "percent_of_channels_reflected": {"lower grain": 70.7, "upper grain": 72.5}, "percent_that_must_reflect_for_want_of_a_channel_at_the_same_wavevector_of_this_cell": {"lower grain": 6.0, "upper grain": 12.0}, "change_in_the_resistance_on_every_other_k_point_percent": 0.5}}, "its_range_across_methods_as_percent_of_their_mean": 32.0, "resistivity_that_one_such_boundary_across_a_line_every_10_nm_would_add_uOhm_cm": {"r²SCAN": 41.8, "PBEsol": 34.2, "LAK": 47.4}, "resistance_over_that_of_a_wall_that_scatters_every_electron_at_random": {"r²SCAN": 2.3, "PBEsol": 2.0, "LAK": 2.5}, "copper_by_the_same_methods": {"of": "the same boundary", "specific_resistance_fOhm_m2": {"r²SCAN": 0.205, "PBEsol": 0.205, "LAK": 0.212}, "this_one's_over_that": {"r²SCAN": 20, "PBEsol": 17, "LAK": 22}}, "another_form_of_this_boundary": {"about": "In r²SCAN, the highest form on which one of the searches ended, as the relaxation's mesh ranked them.", "energy_J_m2": 1.03, "specific_resistance_fOhm_m2": 4.31}, "the_boundary": {"about": "In r²SCAN, against the perfect crystal with as many atoms. An atom is disturbed if its dozen or so nearest neighbours lie, as a root mean square, over 0.23 Å from their places on either side, where one of the wrong element counts as missing.", "repeat's_area_A2": 87.9, "excess_volume_A3_per_A2": 0.47, "disturbed_atoms_per_nm2": 55.7, "thickness_of_their_layer_A": 9.5, "change_in_pairs_within_2.51_A_per_nm2": {"Si–Si": 9.1, "Si–Ni": -19.3, "Ni–Ni": 1.1}, "shortest_distances_A": {"Si–Si": {"here": 2.33, "in_the_bulk": 2.69}, "Si–Ni": {"here": 2.22, "in_the_bulk": 2.33}, "Ni–Ni": {"here": 2.44, "in_the_bulk": 3.81}}, "roomiest_hole's_distance_to_its_atoms_A": {"here": 2.63, "in_the_bulk": 2.33}}, "structure": {"repeat_in_the_plane_A": [[6.5966, 0.0, 0.0], [3.2983, 13.3299, 0.0]], "lower_crystal": {"fills_the_heights_below_A": 0.0, "vectors_A": [[-6.5966, 0.0, 0.0], [3.2983, -13.3299, 0.0], [-2.1989, 4.8967, 0.4442]], "atoms_A": [["Ni", 10.445, 10.473, 1.555], ["Si", 8.246, 11.018, 1.0], ["Si", 3.848, 12.106, -0.111]]}, "atoms_between_A": [["Si", 6.023, 1.219, 0.156], ["Ni", 7.165, 9.128, 0.164], ["Si", 4.925, 3.642, 0.375], ["Si", 3.833, 6.113, 0.568], ["Ni", 1.617, 0.685, 0.705], ["Si", 2.737, 8.579, 0.775], ["Si", 8.255, 11.028, 0.94], ["Ni", 6.032, 5.545, 1.068], ["Si", 3.838, 0.153, 1.173], ["Ni", 3.848, 10.496, 1.517], ["Si", 2.705, 2.583, 1.54], ["Si", 1.603, 4.992, 1.712], ["Si", 7.125, 7.456, 1.81], ["Si", 6.041, 9.941, 2.025], ["Ni", 4.89, 2.028, 2.038], ["Si", 4.911, 12.396, 2.34], ["Ni", 2.693, 6.91, 2.43], ["Si", 0.495, 1.5, 2.593], ["Ni", 7.132, 11.861, 2.767], ["Si", 5.986, 3.935, 2.829], ["Si", 4.898, 6.355, 2.948], ["Si", 3.825, 8.82, 3.128], ["Si", 9.318, 11.341, 3.391], ["Ni", 1.569, 3.382, 3.392], ["Ni", 6.012, 8.259, 3.635], ["Si", 4.904, 0.421, 3.728], ["Si", 3.808, 2.831, 4.04], ["Si", 2.622, 5.287, 4.158], ["Ni", 3.792, 13.215, 4.216], ["Si", 8.171, 7.729, 4.285], ["Si", 7.138, 10.165, 4.343], ["Ni", 4.847, 4.799, 4.6], ["Si", 6.002, 12.641, 4.664], ["Ni", 2.7, 9.663, 4.93], ["Si", 1.601, 1.764, 5.085], ["Si", 6.989, 4.149, 5.373], ["Si", 5.934, 6.667, 5.397], ["Si", 4.869, 9.105, 5.488], ["Ni", 3.779, 1.103, 5.608], ["Si", 3.868, 11.562, 5.86], ["Ni", 8.071, 6.163, 5.995], ["Ni", 6.08, 10.938, 6.13], ["Si", 6.047, 0.715, 6.25], ["Si", 3.756, 5.621, 6.438], ["Si", 2.603, 8.044, 6.632], ["Si", 8.255, 10.445, 6.839], ["Si", 7.178, 12.702, 7.059], ["Ni", 0.742, 2.518, 7.064], ["Ni", 4.727, 7.546, 7.169], ["Si", 2.826, 1.782, 7.595], ["Si", 2.232, 4.297, 7.613], ["Ni", 9.393, 12.231, 7.721], ["Si", 6.843, 7.046, 7.867], ["Si", 5.719, 9.564, 7.882], ["Si", 7.952, 9.003, 8.723], ["Si", 0.676, 0.995, 8.926], ["Si", 4.059, 2.953, 9.224], ["Si", 3.971, 10.583, 9.242], ["Si", 4.126, 6.853, 9.28], ["Si", 7.294, 4.826, 9.304], ["Si", 7.408, 12.438, 9.363], ["Ni", 6.228, 2.895, 9.928], ["Ni", 2.927, 4.848, 9.963], ["Ni", 2.896, 1.029, 9.972], ["Ni", 6.304, 10.489, 10.018], ["Ni", 9.597, 12.496, 10.136], ["Ni", 6.291, 6.637, 10.14], ["Ni", 2.989, 8.696, 10.229], ["Si", 5.108, 4.809, 10.715], ["Si", 5.126, 1.042, 10.729], ["Si", 1.817, 2.912, 10.732], ["Si", 5.188, 12.419, 10.742], ["Si", 1.882, 6.768, 10.81], ["Si", 5.216, 8.611, 10.829], ["Si", 8.47, 10.565, 10.88], ["Si", 6.235, 2.923, 12.259], ["Si", 2.936, 1.024, 12.281], ["Si", 2.928, 4.853, 12.282], ["Si", 6.283, 10.515, 12.329], ["Si", 9.585, 12.469, 12.376], ["Si", 6.291, 6.744, 12.379], ["Si", 2.98, 8.652, 12.449], ["Ni", 1.836, 2.939, 13.073], ["Ni", 5.123, 4.821, 13.077], ["Ni", 5.127, 1.038, 13.096], ["Ni", 5.203, 12.431, 13.119], ["Ni", 1.878, 6.722, 13.191], ["Ni", 5.197, 8.635, 13.198], ["Ni", 8.469, 10.581, 13.209], ["Si", 0.755, 1.016, 13.852], ["Si", 7.329, 4.828, 13.869], ["Si", 4.027, 2.931, 13.869], ["Si", 4.073, 6.728, 13.912], ["Si", 4.09, 10.55, 13.927], ["Si", 7.368, 12.469, 13.944], ["Si", 7.393, 8.649, 13.944], ["Si", 1.843, 2.927, 15.409], ["Si", 5.132, 4.826, 15.423], ["Si", 5.145, 1.028, 15.431], ["Si", 5.191, 12.445, 15.453], ["Si", 1.867, 6.731, 15.482], ["Si", 5.195, 8.64, 15.499], ["Si", 8.483, 10.568, 15.509], ["Ni", 0.755, 1.007, 16.174], ["Ni", 7.324, 4.82, 16.197], ["Ni", 4.032, 2.923, 16.209], ["Ni", 4.065, 6.736, 16.235], ["Ni", 4.099, 10.55, 16.262], ["Ni", 7.403, 8.652, 16.274], ["Ni", 7.375, 12.466, 16.297]], "upper_crystal": {"fills_the_heights_above_A": 16.624, "vectors_A": [[-3.2983, -1.9043, 0.0], [3.2983, -1.9043, 0.0], [2.1989, 0.0, 3.1097]], "atoms_A": [["Ni", 4.065, 6.736, 16.235], ["Si", 1.866, 6.736, 15.458], ["Si", -2.531, 6.736, 13.903]]}}, "notes_on_the_results": {"doubts": ["In PBEsol: a crystal's potential in the slab strays from its bulk's by over 0.15 eV somewhere, so the slab may be too short."]}, "run_times": ["r²SCAN relaxation of the bulk, in our DFT code (3 atoms): 10 s on 16 vCPUs (AMD EPYC).", "search for the boundary's low forms, on the learned potentials PET-MAD-XS and PET-MAD, 5 runs: 5,468 to 5,516 s each on 32 vCPUs (AMD EPYC).", "anneals by molecular dynamics, and relaxations with a learned potential, and not DFT, 3 runs (201 to 216 atoms): 363 to 420 s each on one shared H100.", "r²SCAN relaxation of a form of the boundary, in our DFT code, 19 runs (195 to 219 atoms): 12 to 18 s each on one H100.", "r²SCAN single points of the grains' perfect crystals, in our DFT code (3 atoms): 7 s on one H100.", "r²SCAN single point of the bicrystal, in our DFT code (213 atoms): 49 s on one H100.", "r²SCAN single points of the grains' perfect crystals, in our DFT code (3 atoms): 55 s on 16 vCPUs (AMD EPYC).", "PBEsol relaxation of the bulk, in our DFT code (3 atoms): 11 s on one H200.", "PBEsol single point of the bicrystal, in our DFT code (213 atoms): 38 s on one H100.", "PBEsol single points of the grains' perfect crystals, in our DFT code (3 atoms): 12 s on one H100.", "RPBE relaxation of the bulk, in our DFT code (3 atoms): 7 s on one H200.", "RPBE single point of the bicrystal, in our DFT code (213 atoms): 40 s on one H100.", "RPBE single points of the grains' perfect crystals, in our DFT code (3 atoms): 12 s on one H100.", "r²SCAN transmission in our DFT code, 2 runs (305 to 309 atoms): 144 to 150 s each on one H100.", "PBEsol transmission in our DFT code (309 atoms): 95 s on one H100.", "LAK transmission in our DFT code (309 atoms): 191 s on one H100.", "r²SCAN single point of the bicrystal, in our DFT code (204 atoms): 1,537 s on 16 vCPUs (Intel Xeon)."]}